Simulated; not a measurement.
{"formula": "La2Ir7Al12", "space_group": "P-6", "property": "optical response and colour of a metal", "method": {"name": "r²SCAN", "program": "dft", "known_error": "In our tests on 21 metals, its reflectance near 633 nm missed the measured one by 4 percentage points in the median, but by 19 to 28 in copper, TiN and AuAl₂, and in an earlier test by 38 in VN."}, "notes": ["The spectrum is that of independent particles, without local fields or spin–orbit coupling. The free electrons' damping isn't calculated, but taken as 0.1 eV. The transitions between bands are smeared by 0.1 eV, and their lifetimes, which would smooth peaks and dips, are left out.", "A reflectance is a flat surface's at normal incidence, and the colour is that of its mirror reflection in daylight. They and ε are means over polarisations. The film is free-standing and has that mean ε, and the sunlight is AM1.5G. The sphere is far smaller than the wavelength, and a value for a range is a mean over photon energy.", "The lowest plasmon is taken as the first energy at which ε₁ rises through zero with an ε₂ under 2, or under 5 if that zero is sharp. The strongest peak of energy loss can lie far higher. Over 8 eV ε₁ often grazes zero, so the plasmon can be many eV wide, and another zero could have counted. Its energy hasn't been tested against measurement."], "caution": "Some of these results are doubtful; see the notes after them.", "structure": {"cell": {"a": 9.881, "c": 4.101}, "sites": [["La", "1a", 0, 0, 0], ["La", "1d", "1/3", "2/3", 0.5], ["Ir", "1e", "2/3", "1/3", 0], ["Ir", "3j", 0.016, 0.4718, 0], ["Ir", "3k", 0.0031, 0.7362, 0.5], ["Al", "3j", 0.1685, 0.7764, 0], ["Al", "3j", 0.3816, 0.2117, 0], ["Al", "3k", 0.0093, 0.279, 0.5], ["Al", "3k", 0.5549, 0.4114, 0.5]], "relaxed_in": "r²SCAN", "starting_structure": "a calculated one from the Alexandria database"}, "values": {"unscreened_plasma_energy_of_free_electrons_eV": 2.56, "least_unscreened_plasma_energy_over_polarisations_eV": 0.97, "polarisation_of_plasmon_and_onset": "along c", "lowest_plasmon_eV": 16.61, "interband_onset_eV": null, "reflectance_percent": {"450 nm": 45, "550 nm": 47, "633 nm": 50, "650 nm": 51}, "permittivity_at_633_nm": {"ε1": 5.8, "ε2": 18}, "interband_ε2": {"0.5 eV": 29, "0.75 eV": 24, "1 eV": 18, "1.25 eV": 27, "1.5 eV": 24, "2 eV": 18, "3 eV": 15, "5 eV": 9.9}, "colour_CIELAB": {"L*": 75, "a*": 1, "b*": 3, "C*": 3}, "sunlight_absorbed_by_an_opaque_piece_percent": 49, "daylight_through_a_10_nm_film_percent": 27, "width_of_hyperbolic_range_eV": 0.0, "absorption_of_a_small_sphere_in_water_um2_per_um3": {"400 to 700 nm": 13, "700 to 1350 nm": 4.1}, "mean_interband_ε2_from_800_to_2500_nm": 24}, "ground_state": {"method": "r²SCAN", "program": "dft", "energy_above_hull_meV_per_atom": 17, "magnetic_order": "none"}, "notes_on_the_results": {"notes": ["The free electrons' plasma energy is 2.56 eV (1.0 across c and 4.2 along c). The plasmon is given for light polarised along c, where the crystal conducts best. That polarisation's ε₁ first rises through zero at 0.75 eV, but with an ε₂ of 32 that is too damped to count as a plasmon. The lowest zero that is sharp, or has little loss, is the plasmon at 16.61 eV.", "Up to 8 eV, the mean ε₂ of the transitions between bands has a local peak of 28 at 1.3 eV. For light polarised along c, the ε₂ of the transitions between bands is already over 1 at 0.3 eV, the lowest energy that is looked at, so no onset is given. A clear window, in which it stays under 1 just above the plasmon, is looked for only where the plasmon lies under 5 eV.", "At 633 nm, by axis, ε is 11 + 18i across c and −3.7 + 18i along c. Depending on the polarisation, it reflects 47% across c and 57% along c, a contrast of 9 points by the unrounded values.", "The absorption of a small sphere of it in water has no strong, clear peak between 0.5 and 5 eV, but rises to 48 μm² per μm³ by 5 eV. The sphere's plasmon needs ε₁ near −3.5 and a small ε₂.", "From 1.42 eV to 2.49 eV, ε₁ is negative for one polarisation and positive for another, and that is the widest of several such stretches. But to count as hyperbolic it has to be larger in size than ε₂ in both, and no such range is 0.05 eV wide. Within that stretch it comes nearest at 1.76 eV, where ε is 12 + 17i across c and −8.3 + 23i along c.", "Its free electrons move almost only along one direction. Such a metal often opens a gap by a Peierls distortion, which needs a larger cell or less symmetry than the relaxation allows. r²SCAN misplaces the f levels of La, so the transitions from or to them are unreliable."]}, "run_times": {"this_property": ["r²SCAN single point with independent-particle optics (21 atoms, 275 k-points, 252 bands, k·p interpolation between the k-points): 74 s on 16 vCPUs (AMD EPYC)."]}}